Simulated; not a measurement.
{"formula": "LuRhPo", "space_group": "F-43m", "property": "band gap", "method": {"name": "HSE06, without phonons or spin–orbit coupling, but for the values that name the coupling", "program": "dft", "known_error": "In our tests HSE06 closed several narrow gaps, of up to 0.3 eV, and an optical one of 0.75 eV. A zero can also be false where the real crystal has a lower symmetry."}, "notes": ["The calculation keeps the crystal's symmetry, so it could miss a gap that needs orbitals or charges to order, or atoms to pair.", "The remaining notes are on the crystal's structure and ground state.", "Nearly all the compounds of Po from which the hull is built are copies of like elements' compounds, so a missing competing phase is likelier than usual."], "values": {"band_gap_eV": 0.0, "band_gap_with_spin_orbit_eV": 0.0}, "structure": {"cell": {"a": 6.555}, "sites": [["Lu", "4a", 0, 0, 0], ["Rh", "4c", 0.25, 0.25, 0.25], ["Po", "4b", 0.5, 0.5, 0.5]], "relaxed_in": "r²SCAN", "starting_structure": "a calculated one, made by putting other elements into a structure from the Materials Project or the Crystallography Open Database, with its cell estimated from like compounds, by learned potentials and a fit to DFT's volumes"}, "ground_state": {"method": "r²SCAN", "program": "dft", "energy_above_hull_meV_per_atom": 0, "band_gap_eV": 0.0, "band_gap_with_spin_orbit_eV": 0.0, "magnetic_order": "none"}, "notes_on_the_results": {"notes": ["The valence and conduction bands overlap, by at least 0.12 eV.", "When HSE06 is made self-consistent with spin–orbit coupling, any gap is still under 0.05 eV."]}, "run_times": {"this_property": ["HSE06 single point with band energies (3 atoms, 6×6×6 k-mesh, bands at 2 k-points): 45 s on 16 vCPUs (Intel Xeon).", "HSE06+SOC single point with band energies (3 atoms, 6×6×6 k-mesh, bands at 1 k-point): 46 s on 16 vCPUs (AMD EPYC).", "Together these used 24 vCPU-minutes."]}}